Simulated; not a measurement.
{"formula": "KAuH", "space_group": "C2/m", "property": "spin–orbit splittings at the band edges", "method": {"name": "r²SCAN with spin–orbit coupling", "program": "dft", "known_error": "In our tests on 11 semiconductors with no atom heavier than tellurium, r²SCAN's split-off energies were typically 5% under the measured ones (in Carrier and Wei, arXiv:cond-mat/0403409), while its gaps are usually too narrow, and its spin splittings have had only one test against measurement (Sakano et al., arXiv:1205.3005)."}, "notes": ["The bands, and so the gap, were made self-consistent with spin–orbit coupling, with no atom moved.", "The crystal has an inversion, which with time reversal keeps every level twofold, so no band's spins are split.", "Coordinates of k are in the reciprocal axes of the conventional cell."], "structure": {"cell": {"a": 13.034, "b": 4.376, "c": 5.055, "beta": 90.39}, "sites": [["K", "4i", 0.1337, 0, 0.2871], ["Au", "4i", 0.4291, 0, 0.1828], ["H", "4i", 0.3344, 0, 0.4077]], "relaxed_in": "r²SCAN", "starting_structure": "a calculated one from the Alexandria database"}, "values": {"r²SCAN_gap_without_the_coupling_eV": 1.01, "r²SCAN_gap_with_the_coupling_eV": 1.06, "valence_top_at": "zone-boundary point k = (1, 0, 0)", "conduction_bottom_at": "zone-boundary point k = (1, 0, −0.5)", "valence_spin_splitting_meV": 0, "valence_spin_splitting_coefficient_α_eV_Å": 0, "conduction_spin_splitting_meV": 0, "conduction_spin_splitting_coefficient_α_eV_Å": 0}, "ground_state": {"method": "r²SCAN", "program": "dft", "energy_above_hull_meV_per_atom": 32, "magnetic_order": "none"}, "notes_on_the_results": {"notes": ["Without the coupling, neither edge is a threefold level that lies clear of the other bands, so no split-off energy is given.", "The remaining notes are on the crystal's structure and ground state.", "At its size, the gap in r²SCAN is typically 20 to 40% too narrow, by our tests, and can be under half the real one."]}, "run_times": {"this_property": ["r²SCAN+SOC single point with band energies (6 atoms, 72 k-points, with a search for the band edges over many further k-points): 7 s on 16 vCPUs (Intel Xeon)."]}}